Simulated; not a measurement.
{"formula": "MgSe", "space_group": "Pm-3n", "property": "spin–orbit splittings at the band edges", "method": {"name": "r²SCAN with spin–orbit coupling", "program": "dft", "known_error": "In our tests on 11 semiconductors with no atom heavier than tellurium, r²SCAN's split-off energies were typically 5% under the measured ones (in Carrier and Wei, arXiv:cond-mat/0403409), while its gaps are usually too narrow, and its spin splittings have had only one test against measurement (Sakano et al., arXiv:1205.3005)."}, "notes": ["The bands, and so the gap, were made self-consistent with spin–orbit coupling, with no atom moved.", "The crystal has an inversion, which with time reversal keeps every level twofold, so no band's spins are split.", "The remaining notes are on the crystal's structure and ground state.", "The gap in r²SCAN+rVV10 is typically 20 to 30% too narrow, by our tests."], "values": {"r²SCAN_gap_without_the_coupling_eV": 3.0, "r²SCAN_gap_with_the_coupling_eV": 2.96, "valence_top_at": "Γ", "conduction_bottom_at": "Γ", "valence_split_off_energy_eV": 0.078, "valence_spin_splitting_meV": 0, "valence_spin_splitting_coefficient_α_eV_Å": 0, "conduction_spin_splitting_meV": 0, "conduction_spin_splitting_coefficient_α_eV_Å": 0}, "measured": ["Measured on MgSe (zincblende, F-43m): band gap 4.0 eV.", "Measured on MgSe (zinc blende, F-43m): band gap 4.05 eV (300 K)."], "structure": {"cell": {"a": 7.28}, "sites": [["Mg", "6c", 0.25, 0, 0.5], ["Se", "6d", 0.25, 0.5, 0]], "relaxed_in": "r²SCAN+rVV10", "starting_structure": "a calculated one from the Alexandria database"}, "ground_state": {"method": "r²SCAN+rVV10", "program": "dft", "energy_above_hull_meV_per_atom": 147, "magnetic_order": "none"}, "notes_on_the_results": {"notes": ["Without the coupling, the valence edge at Γ is a threefold level. With it, the edge there is fourfold, counting spins, and a twofold level lies 78 meV lower, which is the split-off energy.", "Without the coupling, the conduction edge isn't a threefold level that lies clear of the other bands, so it gets no split-off energy.", "The remaining notes are on the crystal's structure and ground state.", "The crystal lies 147 meV per atom above another structure of this formula, a measured one (COD 9008673) in space group Fm-3m."]}, "run_times": {"this_property": ["r²SCAN single point, 2 runs (12 atoms): 5 s (32 k-points) and 6 s (5×5×5 k-mesh) on 4 vCPUs (AMD EPYC).", "r²SCAN single point with band energies, 3 runs (12 atoms, 32 k-points): from 5 s (bands at 2 k-points) to 8 s (bands at 14 k-points) on 4 vCPUs (AMD EPYC), summing to 20 s.", "r²SCAN+SOC single point with band energies (12 atoms, 32 k-points, with a search for the band edges over many further k-points): 9 s on 16 vCPUs (AMD EPYC).", "Together these used 4.5 vCPU-minutes."]}}